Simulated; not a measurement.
{"formula": "CrOCl", "space_group": "Pmmn", "property": "the band gap in LAK, TASK, mTASK or HLE17, semilocal stand-ins for a hybrid", "method": {"name": "a meta-GGA made for gaps, starting from the crystal as relaxed in r²SCAN+U+rVV10 (U = 1 eV on Cr)", "program": "VASP 6.6.1", "settings": {"functional": "HLE17"}, "run_in": "HLE17", "in_general": "Each meta-GGA is self-consistent on the ground state's structure and magnetic order, without spin–orbit coupling. Against measured gaps, our mean signed errors for s–p semiconductors and for insulators over 4.5 eV were: TASK +0.1 and −0.5 eV, mTASK +0.4 and +0.5, LAK −0.2 and −2.4, HLE17 −0.3 and −1.7, and r²SCAN −0.6 and −2.5. All were low for oxides with empty d shells, and TASK averaged −0.7 in oxides and fluorides. VASP gives the levels, and our own scripts find the band edges. Any check in GPAW calls Libxc through a wrapper of our own for LAK and HLE17, and makes some of its PAW files afresh.", "caveats": ["HLE17's authors scaled its exchange and correlation empirically, partly to match semiconductors' measured band gaps, and this crystal may have been among those used."]}, "values": {"band_gap_in_HLE17_in_eV": 1.3, "excess_of_the_least_direct_gap_over_the_band_gap_in_HLE17_in_eV": 0.11}, "structure": {"origin_choice": 2, "cell": {"a": 3.19, "b": 3.858, "c": 7.706}, "sites": [["Cr", "2a", 0.25, 0.25, 0.1091], ["O", "2b", 0.25, 0.75, 0.0538], ["Cl", "2b", 0.25, 0.75, 0.6713]], "relaxed_in": "r²SCAN+U+rVV10 (U = 1 eV on Cr)", "starting_structure": "a calculated one from the Materials Project"}, "notes_on_the_results": {"notes": ["Band gap in HLE17, by VASP, on the structure and in the magnetic order that r²SCAN+U+rVV10 gave: 1.30 eV, indirect, from the zone-boundary point k = (0, 0, 0.5) to a point near k = (0.33, 0, 0.5). Both edges belong to the majority spin. The least direct gap within one spin is 1.40 eV, at the zone-boundary point k = (0, 0, 0.5). Here k is in the reciprocal axes of the conventional cell.", "Band gap in r²SCAN+U+rVV10 itself, by our DFT code in the ground state: 1.87 eV, indirect, from the zone-boundary point k = (0, 0, 0.5) to a point near k = (0.3, 0, 0.5).", "Moments within atomic spheres in HLE17: Cr 2.62 μB (r²SCAN+U+rVV10 has 2.46)."]}, "run_times": {"this_calculation": ["VASP, HLE17 ground state and band-edge search, including its r²SCAN start (6 atoms, 100 k-points, spin-polarised): 2.7 min on 16 vCPUs (Intel Xeon)."]}}